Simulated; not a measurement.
{"formula": "SrSiO3", "space_group": "C2/c", "property": "relaxed structure and ground state", "method": {"name": "r²SCAN", "program": "VASP 6.6.1", "in_general": "The crystal is relaxed with density functional theory in VASP, a plane-wave PAW code, using r²SCAN, a meta-GGA functional, with spin. DFT starts from a learned potential's guess (PET-MAD or PET-OMat) where that lies near the starting structure, and from the starting structure too where the guess goes far. A few collinear magnetic orders are tried wherever a moment survives, and the relaxation keeps the starting symmetry unless such an order lowers it. All this is at 0 K, for perfectly ordered crystals, without zero-point energy, spin–orbit coupling, a Hubbard U or long-range dispersion forces. VASP gives the energies, forces and stresses, and our own optimiser moves the atoms and the cell, with the stress corrected for the finite cutoff."}, "values": {"volume_Å3_per_atom": 14.9, "density_g_per_cm3": 3.65, "formation_energy_eV_per_atom": -3.271, "cohesive_energy_eV_per_atom": 6.25, "band_gap_eV": 5.32, "least_direct_gap_eV": 5.38, "magnetic_order": "none"}, "structure": {"cell": {"a": 12.346, "b": 7.152, "c": 10.892, "beta": 111.61}, "sites": [["Sr", "4c", 0.25, 0.25, 0], ["Sr", "8f", 0.0869, 0.2404, 0.4991], ["Si", "4e", 0, 0.8316, 0.25], ["Si", "8f", 0.1239, 0.4579, 0.2463], ["O", "4e", 0, 0.3686, 0.25], ["O", "8f", 0.0472, 0.0654, 0.8892], ["O", "8f", 0.1067, 0.3105, 0.7481], ["O", "8f", 0.1271, 0.4078, 0.105], ["O", "8f", 0.2223, 0.4059, 0.3847]], "relaxed_in": "r²SCAN", "starting_structure": "a measured one from the Crystallography Open Database", "before_relaxation": {"space_group": "C2/c", "cell": {"a": 12.333, "b": 7.146, "c": 10.885, "beta": 111.57}, "sites": [["Sr", "4c", 0.25, 0.25, 0], ["Sr", "8f", 0.0873, 0.2396, 0.4992], ["Si", "4e", 0, 0.8319, 0.25], ["Si", "8f", 0.1241, 0.4574, 0.246], ["O", "4e", 0, 0.369, 0.25], ["O", "8f", 0.0468, 0.0658, 0.8888], ["O", "8f", 0.1072, 0.3097, 0.7495], ["O", "8f", 0.1272, 0.4067, 0.1045], ["O", "8f", 0.222, 0.4059, 0.3832]]}}, "measured": ["Measured at 293 K: a = 12.333 Å, b = 7.146 Å, c = 10.885 Å and β = 111.57° (Nishi, Acta Crystallographica C, 1997; COD 2006166). The relaxed volume is 0.2% larger. In the measured cell, the relaxed fractional coordinates put every atom within 0.02 Å of its measured place."], "notes_on_the_results": {"notes": ["Relaxed SrSiO₃: space group C2/c, 30 atoms in the primitive cell, 14.90 Å³ per atom, 3.65 g/cm³", "Neighbours: Sr1 and Sr2 have 8 O at 2.45 to 2.74 Å. Si1 and Si2 have 4 O at 1.59 to 1.67 Å [SiO₄ tetrahedron, angles 105 to 125°]. O1 and O3 have 2 Si at 1.67 Å (135° apart) and 2 Sr at 2.68 to 2.70 Å. O2, O4 and O5 have 1 Si at 1.59 Å and 3 Sr at 2.45 to 2.74 Å. The shortest Si–Si distance is 3.09 Å and Sr–Si 3.32 Å.", "Formation energy: −3.271 eV per atom, from fcc Sr (space group Fm-3m, ferromagnetic in r²SCAN, unlike the real metal; the moments lower it by about 8 meV per atom), Si (space group Fd-3m) and O₂ molecules.", "Cohesive energy: 6.25 eV per atom, from free atoms. The elements' own are Sr 1.79, Si 4.67, O 2.81.", "Magnetism: no moments survive from a start with parallel spins.", "Band gap (r²SCAN): 5.32 eV, indirect, from a point near k = (0.09, 0, 0.31) to Γ. At their nearest, the two edges' k-points lie 0.21 Å⁻¹ apart. The least direct gap is 5.38 eV, at Γ. Here k is in the reciprocal axes of the conventional cell."]}, "run_times": {"this_calculation": ["VASP, r²SCAN single point (30 atoms, 15 k-points, spin-polarised, light settings): 9.7 min on 4 vCPUs (AMD EPYC).", "VASP, r²SCAN single point (30 atoms, 48 k-points): 5.8 min on 16 vCPUs (Intel Xeon).", "The learned potential PET-OMat, finite-difference Hessian to precondition DFT's relaxation (30 atoms): 14 s on 4 vCPUs (AMD EPYC).", "VASP, r²SCAN relaxation (30 atoms, 15 k-points, 3 steps): 7.5 min on 16 vCPUs (Intel Xeon).", "VASP, r²SCAN single point with band energies (30 atoms, 24 k-points, bands at 79 k-points): 9.2 min on 16 vCPUs (AMD EPYC).", "Together these used 6.7 vCPU-hours."]}}